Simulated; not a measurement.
{"formula": "AgBiSBr2", "space_group": "Cmcm", "property": "orbital make-up of the electronic states", "method": {"name": "r²SCAN+rVV10, with Löwdin's projections of the states", "program": "our DFT code", "known_error": "In our tests on 61 crystals, our DFT code and VASP agreed within 0.05 eV on a centre and 1 point on a share nine times in ten, but another choice of orbitals often changes a share by 10 to 60% of itself, and typically moves a centre by 0.1 eV, or by 0.3 for an early metal's d and 0.7 for a metal's p."}, "notes": ["Our DFT code projects the states on free atoms' orbitals, made orthogonal by Löwdin's method, and our own script averages over energy, so counts and shares are approximate.", "A shell's centre is the mean energy of the middle 80% of its filled states, over all its element's atoms, and its marks are the means around their 10% and 90% points. Its count includes its share of the bonds, so a formally empty shell has one too.", "The shares of the highest filled and the lowest empty state are means over any states that are degenerate with them. Those within 0.3 eV can differ, since a flatter band nearby can outweigh that state.", "The rest of the states lies in shells that aren't named, such as most elements' outer s, or in no orbital, as between the atoms. Most metals' empty p shells aren't projected on, so their neighbours' counts and shares take in part of that weight.", "These states are calculated without spin–orbit coupling, which would split Bi 6p and Br 4p, and could mix or swap the make-up of the band edges.", "The remaining notes are on the crystal's structure and ground state.", "The ground state's two gaps alone don't show whether spin–orbit coupling has inverted the bands.", "r²SCAN+rVV10 puts Cu's and Ag's filled d levels too high, so such a compound's gap is typically 1 to 2 eV too narrow, and can close.", "With spin–orbit coupling a gap in r²SCAN+rVV10 is usually too narrow, unless the bands are inverted, so it needn't be nearer the real one than the gap without."], "structure": {"cell": {"a": 4.048, "b": 13.956, "c": 9.139}, "sites": [["Ag", "4a", 0, 0, 0], ["Bi", "4c", 0, 0.2979, 0.25], ["S", "4c", 0, 0.923, 0.25], ["Br", "8f", 0, 0.3492, 0.5641]], "relaxed_in": "r²SCAN+rVV10", "starting_structure": "a calculated one, made by putting other elements into a structure from the Materials Project or the Crystallography Open Database and relaxing it with the learned potential PET-OMat"}, "values": {"filled_shells": {"Ag 4d": {"electrons_per_atom": 9.9, "centre_eV": -3.1, "lower_mark_eV": -4.4, "upper_mark_eV": -1.5}, "Bi 6s": {"electrons_per_atom": 2.0, "centre_eV": -10.94, "lower_mark_eV": -14.3, "upper_mark_eV": -5.4}, "Bi 6p": {"electrons_per_atom": 2.1, "centre_eV": null, "lower_mark_eV": null, "upper_mark_eV": -2.1}, "S 3p": {"electrons_per_atom": 4.7, "centre_eV": -3.36, "lower_mark_eV": -5.7, "upper_mark_eV": -1.1}, "Br 4p": {"electrons_per_atom": 5.4, "centre_eV": -3.2, "lower_mark_eV": -5.0, "upper_mark_eV": -1.5}}, "shares_within_0.3_eV_of_the_valence_band_top_percent": {"Ag 4d": 31, "S 3p": 30, "Br 4p": 30, "Bi 6p": 1, "the rest": 7}, "shares_within_0.3_eV_of_the_conduction_band_bottom_percent": {"Bi 6p": 67, "S 3p": 10, "Br 4p": 3, "Bi 6s": 1, "Ag 4d": 1, "the rest": 18}, "shares_of_the_highest_filled_state_percent": {"Br 4p": 33, "Ag 4d": 31, "S 3p": 30, "the rest": 6}, "shares_of_the_lowest_empty_state_percent": {"Bi 6p": 71, "S 3p": 5, "Ag 4d": 1, "Bi 6s": 1, "Br 4p": 1, "the rest": 21}}, "ground_state": {"method": "r²SCAN+rVV10", "program": "our DFT code", "energy_above_hull_meV_per_atom": 0, "magnetic_order": "none"}, "notes_on_the_results": {"notes": ["Part of Bi 6p lies far down, among the s bands, which pull its lower mark down to −12.4 eV, and can pull its centre too, which comes out at −4.79 eV, so neither is given as a value.", "Energies are from the valence-band top, and states are counted down to −12 eV, or −17 for Bi 6s, Bi 6p, S 3p and Br 4p. A shell may have gaps between its marks, so its centre is a mean and needn't be a level. Weight in a distant band can pull a mark far out, and the centre too."]}, "run_times": {"this_property": ["Our DFT code, r²SCAN+rVV10 single point with density of states (10 atoms, 256 k-points, 1,176-point k-mesh for the density of states): 44 s on 16 vCPUs (Intel Xeon)."]}}